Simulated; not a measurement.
{"formula": "CaSe", "space_group": "Fm-3m", "property": "the elastic constants, and the bulk, shear and Young's moduli", "method": {"name": "small strains, starting from the crystal as relaxed in RPBE", "program": "our DFT code", "run_in": "RPBE", "as_run": ["Our DFT code strained the relaxed crystal, in RPBE."], "in_general": "The cell is strained slightly along each independent direction, its atoms are relaxed, and the elastic constants are read from the stresses, in the ground state's own method and magnetic order. The moduli are Hill's means for a dense polycrystal at 0 K. They say how a perfect crystal gives at first, and nothing of when it yields or breaks. Our DFT code, VASP or ABINIT gives the forces and stresses, and our own scripts fit the constants to them. Outside our DFT code they also relax the atoms, and they correct VASP's stress for its cutoff."}, "notes": ["Our DFT code strained the relaxed crystal, in RPBE."], "structure": {"cell": {"a": 6.04}, "sites": [["Ca", "4a", 0, 0, 0], ["Se", "4b", 0.5, 0.5, 0.5]], "relaxed_in": "RPBE", "starting_structure": "a measured one from the Crystallography Open Database"}, "values": {"bulk_modulus_in_GPa": 43, "shear_modulus_in_GPa": 30, "Young's_modulus_in_GPa": 73}, "notes_on_the_results": {"notes": ["Elastic constants in GPa (atoms relaxed under strains of about 1%): C₁₁ = 91.3, C₁₂ = 19.3, C₄₄ = 26.3.", "A polycrystal, by Hill's mean: bulk modulus 43.3 GPa, shear modulus 29.8 GPa, Young's modulus 72.7 GPa, Poisson's ratio 0.22."]}, "run_times": {"this_calculation": ["Our DFT code, RPBE relaxation in a fixed cell for the elastic constants, 2 runs (2 atoms, 7×7×7 k-mesh, 1 step): 1 to 2 s each on 4 vCPUs (Intel Xeon)."]}}